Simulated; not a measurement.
{"formula": "BaCuSi", "space_group": "P2_13", "property": "orbital make-up of the electronic states", "method": {"name": "r²SCAN, with Löwdin's projections of the states", "program": "our DFT code", "known_error": "In our tests on 61 crystals, our DFT code and VASP agreed within 0.05 eV on a centre and 1 point on a share nine times in ten, but another choice of orbitals often changes a share by 10 to 60% of itself, and typically moves a centre by 0.1 eV, or by 0.3 for an early metal's d and 0.7 for a metal's p."}, "notes": ["Our DFT code projects the states on free atoms' orbitals, made orthogonal by Löwdin's method, and our own script averages over energy, so counts and shares are approximate.", "A shell's centre is the mean energy of the middle 80% of its filled states, over all its element's atoms, and its marks are the means around their 10% and 90% points. Its count includes its share of the bonds, so a formally empty shell has one too.", "Energies are from the Fermi level, and states are counted down to −12 eV, or −17 for Ba 5p and Si 3p. A shell may have gaps between its marks, so its centre is a mean and needn't be a level. Weight in a distant band can pull a mark far out, and the centre too.", "Densities of states are of both spins, and are converged to about 5%, except beside narrow peaks and in dips. Those at the Fermi level are averaged over about 0.1 eV, so beside a steep edge they take in its tail.", "The rest of the states lies in shells that aren't named, such as most elements' outer s, or in no orbital, as between the atoms. Most metals' empty p shells aren't projected on, so their neighbours' counts and shares take in part of that weight.", "The empty d shell of Ba is projected on for the shares, and not for the counts.", "The d shell of Ba is wide enough to take in part of the neighbours' states, so its weight at the Fermi level can be too high.", "These states are calculated without spin–orbit coupling, which would split Ba 5p."], "values": {"filled_shells": {"Ba 5p": {"electrons_per_atom": 6.0, "centre_eV": -13.75, "lower_mark_eV": -14.1, "upper_mark_eV": -13.1}, "Cu 3d": {"electrons_per_atom": 9.7, "centre_eV": -3.45, "lower_mark_eV": -4.0, "upper_mark_eV": -2.8}, "Si 3p": {"electrons_per_atom": 3.8, "centre_eV": -2.2, "lower_mark_eV": -4.7, "upper_mark_eV": -0.4}}, "states_at_the_fermi_level_per_eV_per_atom": 0.45, "mean_states_per_eV_per_atom_in_ranges_from_the_fermi_level": {"−1.5 to 0 eV": 0.51, "−0.3 to 0 eV": 0.61, "0 to 0.3 eV": 0.54, "0 to 1.5 eV": 0.5}, "shares_at_the_fermi_level_percent": {"Si 3p": 47, "Ba 5d": 33, "Cu 3d": 10, "the rest": 10}, "states_at_the_fermi_level_per_eV_per_atom_of_its_element": {"Ba 5d": 0.44, "Cu 3d": 0.14, "Si 3p": 0.64}}, "structure": {"cell": {"a": 6.618}, "sites": [["Ba", "4a", 0.1244, 0.1244, 0.1244], ["Cu", "4a", 0.3983, 0.3983, 0.3983], ["Si", "4a", 0.8413, 0.8413, 0.8413]], "relaxed_in": "r²SCAN", "starting_structure": "a calculated one from the Alexandria database"}, "ground_state": {"method": "r²SCAN", "program": "our DFT code", "energy_above_hull_meV_per_atom": 21, "magnetic_order": "none"}, "notes_on_the_results": {"notes": ["Within 1.5 eV of the Fermi level the density of states, per eV and atom and averaged over about 0.1 eV, is highest (0.94) at +1.35 eV. Within 1.5 eV of the Fermi level it is lowest (0.010) at +0.75 eV."]}, "run_times": {"this_property": ["Our DFT code, r²SCAN single point with density of states, 2 runs (12 atoms, 6×6×6 k-mesh, 10×10×10 k-mesh for the density of states): 25 to 34 s each on 16 vCPUs (AMD EPYC).", "Of these, the runs added for the analysis of the shells (methods run: r²SCAN) used 9.1 vCPU-minutes.", "Of these, the runs added for the analysis of the Fermi level (methods run: r²SCAN) used 6.7 vCPU-minutes.", "A calculation may also rest on runs that weren't added for it."]}}